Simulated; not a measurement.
{"formula": "Ag7Te2S2", "space_group": "C2/m", "property": "optical response and colour of a metal", "method": {"name": "r²SCAN", "program": "dft", "known_error": "In our tests on 21 metals, its reflectance near 633 nm missed the measured one by 4 percentage points in the median, but by 19 to 28 in copper, TiN and AuAl₂, and in an earlier test by 38 in VN."}, "notes": ["The spectrum is that of independent particles, without local fields or spin–orbit coupling. The free electrons' damping isn't calculated, but taken as 0.1 eV. The transitions between bands are smeared by 0.1 eV, and their lifetimes, which would smooth peaks and dips, are left out.", "A reflectance is a flat surface's at normal incidence, and the colour is that of its mirror reflection in daylight. They and ε are means over polarisations. The film is free-standing and has that mean ε, and the sunlight is AM1.5G. The sphere is far smaller than the wavelength, and a value for a range is a mean over photon energy.", "r²SCAN puts the filled d bands of Ag too high, so any transitions from them begin too low, in a true metal by some tenths of an eV.", "The lowest plasmon is taken as the first energy at which ε₁ rises through zero with an ε₂ under 2, or under 5 if that zero is sharp. The strongest peak of energy loss can lie far higher. Over 8 eV ε₁ often grazes zero, so the plasmon can be many eV wide, and another zero could have counted. Its energy hasn't been tested against measurement."], "values": {"unscreened_plasma_energy_of_free_electrons_eV": 2.22, "least_unscreened_plasma_energy_over_polarisations_eV": 1.62, "polarisation_of_plasmon_and_onset": "in the direction in which the crystal conducts best", "lowest_plasmon_eV": 11.55, "interband_onset_eV": null, "reflectance_percent": {"450 nm": 32, "550 nm": 28, "633 nm": 27, "650 nm": 27}, "permittivity_at_633_nm": {"ε1": 7.2, "ε2": 5.7}, "interband_ε2": {"0.5 eV": 15, "0.75 eV": 6.9, "1 eV": 6.9, "1.25 eV": 6.0, "1.5 eV": 5.0, "2 eV": 5.6, "3 eV": 9.5, "5 eV": 7.3}, "colour_CIELAB": {"L*": 60, "a*": 1, "b*": -6, "C*": 6}, "sunlight_absorbed_by_an_opaque_piece_percent": 68, "daylight_through_a_10_nm_film_percent": 52, "width_of_hyperbolic_range_eV": 0.0, "absorption_of_a_small_sphere_in_water_um2_per_um3": {"400 to 700 nm": 9.1, "700 to 1350 nm": 8.5}, "mean_interband_ε2_from_800_to_2500_nm": 7.3}, "structure": {"cell": {"a": 9.743, "b": 13.404, "c": 4.163, "beta": 111.05}, "sites": [["Ag", "2a", 0, 0, 0], ["Ag", "4i", 0.3964, 0, 0.1885], ["Ag", "8j", 0.2417, 0.3218, 0.2418], ["Te", "4h", 0, 0.3058, 0.5], ["S", "4i", 0.17, 0, 0.6737]], "relaxed_in": "r²SCAN", "starting_structure": "a calculated one from the Alexandria database"}, "ground_state": {"method": "r²SCAN", "program": "dft", "energy_above_hull_meV_per_atom": 95, "magnetic_order": "none"}, "notes_on_the_results": {"notes": ["The free electrons' plasma energy is 2.22 eV (3.0 nearly perpendicular to the ab plane, 1.8 at 4° from a and 1.6 along b). The plasmon is given for light polarised in the direction in which the crystal conducts best. That polarisation's ε₁ first rises through zero at 1.29 eV, but with an ε₂ of 5.5 that is too damped to count as a plasmon. The lowest zero that is sharp, or has little loss, is the plasmon at 11.55 eV.", "Up to 8 eV, the mean ε₂ of the transitions between bands has a local peak of 9.7 at 3.1 eV. For light polarised in the direction in which the crystal conducts best, the ε₂ of the transitions between bands is already over 1 at 0.3 eV, the lowest energy that is looked at, so no onset is given. A clear window, in which it stays under 1 just above the plasmon, is looked for only where the plasmon lies under 5 eV.", "At 633 nm, by axis, ε is 4.5 + 3.1i along c, 7.1 + 5.5i along b and 10 + 8.5i perpendicular to the bc plane. Depending on the polarisation, the reflectance runs from 18 to 35%, a contrast of 17 points.", "Between 0.5 and 5 eV, a small sphere of it in water absorbs with its most prominent peak at 0.99 eV, where its cross-section for each volume is 10 μm² per μm³ and ε is −2.6 + 5.0i for the polarisation that absorbs most. By 5 eV that cross-section has risen further, to 50. The sphere's plasmon needs ε₁ near −3.5 and a small ε₂.", "From 5.41 eV to 7.37 eV, ε₁ is negative for one polarisation and positive for another, and that is the widest of several such stretches. But to count as hyperbolic it has to be larger in size than ε₂ in both, and no such range is 0.05 eV wide. Within that stretch it comes nearest at 6.51 eV, where ε is −0.62 + 5.5i at 54° from c and 0.68 + 6.0i along b."]}, "run_times": {"this_property": ["r²SCAN single point with independent-particle optics (11 atoms, 275 k-points, 161 bands, k·p interpolation between the k-points): 81 s on 16 vCPUs (Intel Xeon)."]}}